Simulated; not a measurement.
{"formula": "CsSrNbO4", "space_group": "P2_1/m", "property": "electric field gradients and quadrupole couplings", "method": {"name": "r²SCAN", "program": "dft", "known_error": "In our tests on 74 crystals, 83 quadrupole couplings of various elements lay typically 10% from the measured ones, and within 25% four times in five, though small ones can be far off."}, "notes": ["The gradients are for atoms at rest. Vzz is the tensor's principal value of largest size. A coupling is the size of eQVzz/h, for the isotope's tabulated quadrupole moment Q (Stone, IAEA, INDC(NDS)-0833, 2021). A site's number counts its element's sites in the structure's order.", "The remaining notes are on the crystal's structure and ground state.", "In a wide-gap oxide of Ti, V, Nb, Ta, Mo or W, the gap in r²SCAN is typically 0 to 15% below the measured edge of absorption, by our tests."], "caution": "Some of these results are doubtful; see the notes after them.", "values": {"sites": {"Cs": {"Vzz_1e21_V_per_m2": -8.24, "asymmetry": 0.09, "isotope": "133Cs", "quadrupole_coupling_size_MHz": 0.683, "highest_NQR_line_MHz": 0.146}, "Sr": {"Vzz_1e21_V_per_m2": -2.45, "asymmetry": 0.89, "isotope": "87Sr", "quadrupole_coupling_size_MHz": 18.1, "highest_NQR_line_MHz": 2.81}, "Nb": {"Vzz_1e21_V_per_m2": -10.2, "asymmetry": 0.1, "Vzz_axis": "at 72° to its shortest bond (to O)", "isotope": "93Nb", "quadrupole_coupling_size_MHz": 78.9, "highest_NQR_line_MHz": 13.1}, "O1": {"Vzz_1e21_V_per_m2": -1.24, "asymmetry": 0.33, "isotope": "17O", "quadrupole_coupling_size_MHz": 0.765, "highest_NQR_line_MHz": 0.225}, "O2": {"Vzz_1e21_V_per_m2": -1.24, "asymmetry": 0.75, "isotope": "17O", "quadrupole_coupling_size_MHz": 0.766, "highest_NQR_line_MHz": 0.211}, "O3": {"Vzz_1e21_V_per_m2": -1.03, "asymmetry": 0.19, "isotope": "17O", "quadrupole_coupling_size_MHz": 0.639, "highest_NQR_line_MHz": 0.19}}}, "structure": {"cell": {"a": 6.423, "b": 6.365, "c": 7.981, "beta": 106.44}, "sites": [["Cs", "2e", 0.2093, 0.25, 0.4329], ["Sr", "2e", 0.3021, 0.25, 0.9493], ["Nb", "2e", 0.7684, 0.25, 0.8467], ["O", "2e", 0.9413, 0.25, 0.6964], ["O", "2e", 0.9654, 0.25, 0.0628], ["O", "4f", 0.4229, 0.525, 0.1727]], "relaxed_in": "r²SCAN", "starting_structure": "a calculated one from the Alexandria database"}, "ground_state": {"method": "r²SCAN", "program": "dft", "energy_above_hull_meV_per_atom": 76, "magnetic_order": "none"}, "notes_on_the_results": {"notes": ["By Löwdin's projections, Nb's d orbitals hold 3.27 electrons, and dxy + dx²−y² − (dxz + dyz)/2 − dz² is −0.06, with z along the axis of Vzz. These counts move charge from anions to cations, so they compare only between sites with like neighbours, and to about 0.03 electron. A positive imbalance makes Vzz more positive, but uneven p orbitals, which aren't counted, often outweigh it.", "Where the asymmetry is near 1, Vzz's sign and axis say little."]}, "run_times": {"this_property": ["r²SCAN single point with electric field gradients (14 atoms, 120 k-points): 26 s on 4 vCPUs (Intel Xeon).", "r²SCAN single point (14 atoms, 120 k-points): 38 s on 4 vCPUs (Intel Xeon).", "Together these used 4.3 vCPU-minutes."]}}